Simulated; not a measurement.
{"material": "amorphous Ge₂₄Si₁₆Sb₁₅Te₄₅", "nominal_atomic_percent": {"Ge": 24.0, "Sb": 15.0, "Si": 16.0, "Te": 45.0}, "how_its_cells_were_made": "A learned potential (a NEP) cooled 6 melts of about 100 atoms (starting temperature 1200 K) at 0.7 K/ps, under 0.3 GPa, and another, PET-MAD, annealed them. VASP, in r²SCAN+rVV10 without spin, then relaxed each glass's atoms and volume at 0 K. The melts were cooled under a load, which was chosen to bring six trial glasses near their measured densities. So fast a quench leaves more disorder than a real glass has, and the composition may really crystallise or unmix.", "cell": "Number 4 of 6. One cell's values scatter about the glass's.", "atoms_in_the_cell": {"Ge": 24, "Sb": 16, "Si": 16, "Te": 46}, "structure": {"method": "A learned potential's quench, last relaxed in r²SCAN+rVV10 by our DFT code.", "cubic_cell_side_angstrom": 14.809, "positions_angstrom": {"Ge": [[1.93, 11.87, 6.35], [1.85, 9.25, 1.01], [13.92, 2.12, 6.19], [1.82, 3.8, 11.85], [14.12, 11.15, 10.78], [0.4, 1.36, 14.53], [5.77, 11.55, 6.43], [4.92, 5.83, 9.49], [6.12, 3.05, 12.49], [0.36, 7.44, 0.27], [14.21, 13.77, 8.47], [11.3, 6.31, 12.73], [8.14, 8.89, 3.42], [13.01, 14.14, 2.42], [3.39, 1.51, 14.23], [9.33, 1.57, 2.4], [8.86, 10.88, 8.39], [1.11, 9.48, 3.3], [10.78, 14.61, 5.25], [1.5, 10.36, 9.93], [2.31, 12.73, 2.24], [7.16, 1.12, 1.28], [13.43, 9.81, 3.38], [4.9, 10.68, 4.24]], "Sb": [[12.44, 11.76, 8.82], [7.63, 4.82, 4.47], [1.21, 11.62, 0.1], [7.99, 10.75, 1.51], [4.84, 8.61, 9.36], [2.93, 4.24, 6.71], [10.21, 1.93, 11.78], [11.0, 7.44, 6.39], [13.22, 7.32, 2.13], [11.42, 2.98, 1.11], [8.69, 3.47, 9.81], [1.04, 0.0, 10.36], [10.24, 3.42, 7.32], [2.46, 1.61, 7.9], [1.32, 0.89, 5.41], [7.77, 8.97, 13.99]], "Si": [[7.14, 14.71, 14.05], [4.25, 9.24, 0.87], [2.55, 11.18, 4.16], [3.04, 5.82, 2.59], [3.87, 12.66, 7.51], [7.71, 1.24, 12.2], [8.73, 12.78, 11.35], [0.22, 13.52, 6.29], [14.67, 7.74, 12.74], [13.12, 1.05, 8.23], [5.46, 10.98, 1.93], [1.39, 9.87, 7.57], [4.9, 7.27, 1.98], [1.63, 5.44, 0.7], [9.18, 7.16, 2.17], [4.57, 13.1, 1.56]], "Te": [[3.92, 1.95, 11.55], [10.89, 8.44, 0.85], [5.57, 3.08, 0.34], [10.67, 8.82, 8.82], [12.89, 9.49, 12.39], [0.02, 3.58, 1.26], [12.28, 5.16, 8.5], [8.13, 2.07, 4.88], [2.31, 5.28, 9.6], [5.71, 8.06, 4.32], [9.87, 4.09, 13.67], [5.65, 14.8, 3.06], [10.0, 13.87, 2.6], [9.93, 5.96, 10.37], [5.69, 4.15, 7.62], [6.32, 5.54, 11.69], [7.13, 14.49, 10.29], [3.19, 8.12, 7.12], [13.8, 5.49, 12.0], [8.93, 13.0, 13.89], [12.21, 1.91, 4.24], [13.39, 11.5, 1.15], [14.35, 4.64, 6.46], [1.5, 7.05, 4.24], [1.11, 0.26, 2.19], [7.08, 6.46, 0.7], [4.68, 13.81, 13.9], [7.75, 13.1, 6.41], [11.2, 13.13, 11.13], [12.47, 0.75, 14.53], [12.92, 12.76, 5.05], [2.08, 8.48, 11.68], [13.92, 9.25, 7.01], [3.26, 5.35, 13.61], [8.51, 6.09, 6.88], [14.02, 2.26, 10.25], [6.86, 9.3, 7.43], [3.77, 3.73, 3.75], [5.11, 9.44, 13.32], [4.81, 0.18, 7.2], [14.52, 13.25, 12.29], [10.66, 0.66, 8.18], [10.26, 5.27, 3.39], [3.45, 12.18, 10.02], [9.79, 9.82, 5.12], [7.84, 10.49, 10.94]]}}, "density": {"method": "The volume that VASP's r²SCAN+rVV10 gave after the learned potential's quench.", "known_error": "It was about 4% under the measured density in 32 chalcogenide glasses and films.", "g_per_cm3": 5.12}, "thermal_conductivity": {"method": "Calculated by the harmonic theory of Allen and Feldman, in r²SCAN+rVV10 without spin, by our plane-wave PAW DFT code. That relaxed the cell's atoms again at its volume, to 0.003 eV/Å, and found its force constants by perturbation theory, at 300 eV and Γ. They were interpolated to 4×4×4 wavevectors, with the long-ranged forces of the Born charges. A mode's diffusivity sums its couplings to the others by the heat flux, and we gave that sum's delta function a Gaussian's standard deviation of 0.34 meV, which is four spacings of the lower half of the modes. The modes have Bose–Einstein statistics, and the structure is frozen at every temperature. Anharmonicity, the long free paths of sound waves, any electrons' heat and a film's interfaces are left out.", "known_error": "It usually reads low, and it failed its check on changes. For about 35 chalcogenide glasses and films at room temperature, it gave a median of about 0.75 of the measured value, and 0.6 to 1.15 for eight in ten. Most bulk selenides read about 0.7, as did Ge₂Sb₂Te₅, the best-measured film, while one laboratory's films and two Te-rich glasses mostly read high. It followed the changes among bulk Ge–Ga–Se glasses, but among like tellurides it did worse than assuming none. Other temperatures are unchecked, and many such glasses soften or crystallise below 600 K.", "at_300_k_w_per_m_k": 0.15, "along_x_y_and_z_at_300_k_w_per_m_k": [0.144, 0.152, 0.153], "by_temperature_w_per_m_k": {"100 K": 0.14, "150 K": 0.146, "200 K": 0.148, "250 K": 0.149, "300 K": 0.15, "400 K": 0.15, "500 K": 0.151, "600 K": 0.151}}, "dielectric_response": {"method": "Perturbation theory in r²SCAN+rVV10 by our DFT code, on one shifted k-point, with the ions' part from the harmonic modes at Γ. One soft mode can dominate that part in a cell.", "known_error": "These weren't checked against measurements, and defect levels in a quenched cell's gap can inflate them. In 99 chalcogenide cells the electronic constant was a median 6% above that of a method in VASP, and the static one 9%. In this cell, the program warned that the k-points may be too few for this response.", "electronic_dielectric_constant": 15.7, "static_dielectric_constant": 29.8, "mean_born_charges_e": {"Ge": 1.37, "Sb": 1.56, "Si": 1.07, "Te": -1.63}}, "run_times": ["r²SCAN+rVV10 relaxation, perturbation theory with a field and Allen–Feldman sums in our DFT code (102 atoms): 1,046 s on 16 vCPUs (AMD EPYC)."]}